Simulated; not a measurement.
{"formula": "Cu3MoO3F3", "space_group": "R3", "property": "Bader charges", "method": {"name": "r²SCAN, with Bader's analysis of the density", "program": "our DFT code", "known_error": "In our tests on over 100 crystals, our DFT code's and VASP's mean charges of an element differed by 0.01 e in the median, and by about 0.3 e at most, in perchlorates, where our DFT code's match a calculation with all the electrons."}, "notes": ["Sites are numbered by element in the order of the structure's list, and are given only where an element's atoms differ by 0.05 e or more.", "A Bader charge is not an oxidation state: in a salt it's usually smaller, and in an alloy it also counts how the atoms share the space.", "Our own script averages the atoms' charges, and gives any maximum of the density on a bond between two like atoms of a non-metal or metalloid to those atoms.", "The remaining notes are on the crystal's structure and ground state.", "r²SCAN binds monovalent Cu in oxides too weakly against divalent Cu and the metal, by about 0.1 eV for each Cu atom in our test against measurement. So it makes Cu₂O unstable against CuO and Cu, though the real one is stable.", "r²SCAN puts Cu's and Ag's filled d levels too high, so such a compound's gap is typically 0.8 to 1.5 eV too narrow, and can close."], "caution": "The crystal's structure or ground state is in some doubt; see the notes after the results.", "structure": {"cell": {"a": 5.451, "c": 13.937}, "sites": [["Cu", "3a", 0, 0, 0], ["Cu", "3a", 0, 0, 0.1985], ["Cu", "3a", 0, 0, 0.5399], ["Mo", "3a", 0, 0, 0.7918], ["O", "9b", 0.0012, 0.2963, 0.8528], ["F", "9b", 0.0564, 0.6672, 0.358]], "relaxed_in": "r²SCAN", "starting_structure": "a calculated one from the Open Quantum Materials Database"}, "values": {"mean_charges_e": {"Cu": 0.91, "Mo": 2.69, "O": -1.06, "F": -0.74}, "charges_of_unlike_sites_e": {"Cu1": 0.87, "Cu2": 0.9, "Cu3": 0.97}, "mean_basin_volumes_Å3": {"Cu": 12.2, "Mo": 9.1, "O": 11.8, "F": 12.9}}, "ground_state": {"method": "r²SCAN", "program": "our DFT code", "energy_above_hull_meV_per_atom": 93, "magnetic_order": "none"}, "notes_on_the_results": {"notes": ["The remaining notes are on the crystal's structure and ground state.", "The crystal's relaxation moved far from the starting structure."]}, "run_times": {"this_property": ["Our DFT code, r²SCAN single point with Bader charges (10 atoms, 7×7×7 k-mesh): 28 s on 4 vCPUs (AMD EPYC)."]}}